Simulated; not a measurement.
{"formula": "NaAg2IrCl8", "space_group": "P2/m", "property": "Mössbauer parameters", "of": {"nucleus": "193Ir"}, "method": {"name": "r²SCAN+rVV10", "program": "dft", "known_error": "These runs use the DFT code's usual PAW data, as the ground state did."}, "notes": ["The hyperfine field rests on the calculated magnetic order, leaves out its orbital and dipolar parts, which can be as large, and isn't given as a value. It has hardly been tested at this nucleus, and may be several times off.", "Spin–orbit coupling is left out, which can move the gradients at and beside Ir. In our tests it moved some heavy elements' by next to nothing, and Bi's in Bi₂Se₃ by over half.", "The gradients are those of the magnetic state, whose order, uneven filling of the orbitals or slight distortion can give a site a gradient or an asymmetry that the structure's symmetry forbids.", "The gradient at Ir depends on how its open d shell is filled, which spin–orbit coupling, left out here, can change. In our tests on four salts of Fe with nearly degenerate d orbitals, the splittings were mostly 1.6 to 3 times too large.", "The remaining notes are on the crystal's structure and ground state.", "Without a U, r²SCAN+rVV10 can turn an insulating oxide or halide with moments into a metal.", "The magnetic orders were compared without spin–orbit coupling, which is strong on Ir, and can change which is lowest.", "r²SCAN+rVV10 can give a metal moments that are too large, or that the real one lacks, and can choose the wrong order."], "caution": "The crystal's structure or ground state is in some doubt; see the notes after the results.", "structure": {"cell": {"a": 5.967, "b": 7.615, "c": 6.586, "beta": 113.12}, "sites": [["Na", "1a", 0, 0, 0], ["Ag", "2k", 0, 0.2395, 0.5], ["Ir", "1b", 0, 0.5, 0], ["Cl", "2m", 0.2601, 0, 0.7408], ["Cl", "2n", 0.2136, 0.5, 0.7718], ["Cl", "4o", 0.26, 0.2863, 0.2255]], "relaxed_in": "r²SCAN+rVV10", "starting_structure": "a calculated one from the Alexandria database"}, "values": {"sites": {"Ir": {"isomer_shift_mm_per_s": -1.27, "quadrupole_splitting_mm_per_s": 1.15, "Vzz_1e21_V_per_m2": 7.47, "asymmetry": 0.1, "Vzz_axis": "at 29° to its shortest bond (to Cl)", "contact_hyperfine_field_T": null}}}, "ground_state": {"method": "r²SCAN+rVV10", "program": "dft", "energy_above_hull_meV_per_atom": 21, "magnetic_order": "ferromagnetic", "kind_of_order_is_decided_in_this_method": false}, "notes_on_the_results": {"notes": ["The parameters are for atoms at rest. Velocities are for the γ ray of 73 keV. The splitting has the sign of eQVzz, for the ground level's tabulated quadrupole moment Q of +751 mb (Stone, IAEA, INDC(NDS)-0833, 2021).", "At Ir the calculation gives a contact hyperfine field of −15.5 T, counted as positive along the crystal's net spin moment.", "By Löwdin's projections in the DFT code, Ir's d orbitals hold 7.47 electrons, and dxy + dx²−y² − (dxz + dyz)/2 − dz² is +0.05, with z along the axis of Vzz. These counts move charge from anions to cations, so they compare only between sites with like neighbours, and to about 0.03 electron. A positive imbalance makes Vzz more positive, but uneven p orbitals, which aren't counted, often outweigh it.", "The isomer shift is against Ir metal, from the density at the nucleus by a straight line that is fitted to the measured shifts of 7 sites. So few sites make the known error itself unsure, and five of them are complex ions, which we calculated in salts of our own choice.", "The remaining notes are on the crystal's structure and ground state.", "The magnetic order is undecided, since the lowest states are too close to rank with confidence."]}, "run_times": {"this_property": ["r²SCAN+rVV10 single point with electric field gradients (12 atoms, 720 k-points, spin-polarised): 79 s on 16 vCPUs (Intel Xeon).", "r²SCAN+rVV10 single point with electric field gradients on a coarser k-mesh as a check (12 atoms, 350 k-points, spin-polarised): 40 s on 16 vCPUs (Intel Xeon).", "r²SCAN+rVV10 single point (12 atoms, 384 k-points, spin-polarised): 89 s on 16 vCPUs (Intel Xeon).", "Together these used 55 vCPU-minutes."]}}